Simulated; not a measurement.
{"formula": "Cs3K3HgCl8", "space_group": "R-3m", "property": "electric field gradients and quadrupole couplings", "method": {"name": "r²SCAN+rVV10", "program": "dft", "known_error": "These runs use's own PAW data, which differ from the ground state's."}, "notes": ["The gradients are for atoms at rest. Vzz is the tensor's principal value of largest size. A coupling is the size of eQVzz/h, for the isotope's tabulated quadrupole moment Q (Stone, IAEA, INDC(NDS)-0833, 2021). A site's number counts its element's sites in the structure's order.", "Spin–orbit coupling is left out, which can move the gradients at and beside Hg. In our tests it moved some heavy elements' by next to nothing, and Bi's in Bi₂Se₃ by over half.", "We haven't compared a gradient at Hg with measurement, so the known error doesn't cover it.", "The remaining notes are on the crystal's structure and ground state.", "The gap of a halide in r²SCAN+rVV10 is typically 25 to 35% too narrow, by our tests."], "values": {"sites": {"Cs": {"Vzz_1e21_V_per_m2": -10.0, "asymmetry": 0.3, "isotope": "133Cs", "quadrupole_coupling_size_MHz": 0.831, "highest_NQR_line_MHz": 0.177}, "K": {"Vzz_1e21_V_per_m2": 1.37, "asymmetry": 0.4, "isotope": "39K", "quadrupole_coupling_size_MHz": 1.99, "highest_NQR_line_MHz": 1.02}, "Hg": {"Vzz_1e21_V_per_m2": 1.98, "asymmetry": 0.0, "Vzz_axis": "along c", "isotope": "201Hg", "quadrupole_coupling_size_MHz": 18.5, "highest_NQR_line_MHz": 9.26}, "Cl1": {"Vzz_1e21_V_per_m2": 0.4, "asymmetry": 0.0, "isotope": "35Cl", "quadrupole_coupling_size_MHz": 0.796, "highest_NQR_line_MHz": 0.398}, "Cl2": {"Vzz_1e21_V_per_m2": 8.05, "asymmetry": 0.06, "isotope": "35Cl", "quadrupole_coupling_size_MHz": 15.9, "highest_NQR_line_MHz": 7.95}}}, "structure": {"cell": {"a": 8.918, "c": 23.65}, "sites": [["Cs", "9d", 0.5, 0, 0.5], ["K", "9e", 0.5, 0, 0], ["Hg", "3a", 0, 0, 0], ["Cl", "6c", 0, 0, 0.2604], ["Cl", "18h", 0.146, 0.854, 0.0645]], "relaxed_in": "r²SCAN+rVV10", "starting_structure": "a calculated one from the Alexandria database"}, "ground_state": {"method": "r²SCAN+rVV10", "program": "dft", "energy_above_hull_meV_per_atom": 50, "magnetic_order": "none"}, "run_times": {"this_property": ["r²SCAN+rVV10 single point with electric field gradients (15 atoms, 108 k-points): 34 s on 4 vCPUs (Intel Xeon)."]}}